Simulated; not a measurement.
{"formula": "SrNH", "space_group": "Pnma", "property": "Bader charges", "method": {"name": "r²SCAN, with Bader's analysis of the density", "program": "our DFT code", "known_error": "In our tests on over 100 crystals, our DFT code's and VASP's mean charges of an element differed by 0.01 e in the median, and by about 0.3 e at most, in perchlorates, where our DFT code's match a calculation with all the electrons."}, "notes": ["A Bader charge is not an oxidation state: in a salt it's usually smaller, and in an alloy it also counts how the atoms share the space.", "Our own script averages the atoms' charges, and gives any maximum of the density on a bond between two like atoms of a non-metal or metalloid to those atoms.", "The remaining notes are on the crystal's structure and ground state.", "The gap in r²SCAN is typically 20 to 30% too narrow, by our tests."], "caution": "The crystal's structure or ground state is in some doubt; see the notes after the results.", "structure": {"cell": {"a": 7.535, "b": 3.945, "c": 5.6}, "sites": [["Sr", "4c", 0.1472, 0.25, 0.1918], ["N", "4c", 0.1156, 0.25, 0.7371], ["H", "4c", 0.018, 0.25, 0.6084]], "relaxed_in": "r²SCAN", "starting_structure": "a calculated one from the Materials Project"}, "values": {"mean_charges_e": {"Sr": 1.49, "N": -1.68, "H": 0.19}, "mean_basin_volumes_Å3": {"Sr": 18.0, "N": 19.6, "H": 4.0}}, "ground_state": {"method": "r²SCAN", "program": "our DFT code", "energy_above_hull_meV_per_atom": 0, "magnetic_order": "none"}, "notes_on_the_results": {"notes": ["The remaining notes are on the crystal's structure and ground state.", "Learned potentials relaxed some other structures of this formula and put them higher, and DFT didn't calculate them, so one may still be lower."]}, "run_times": {"this_property": ["Our DFT code, r²SCAN single point with Bader charges (12 atoms, 240 k-points): 12 s on 4 vCPUs (AMD EPYC)."]}}